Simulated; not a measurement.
{"formula": "Li2NpSe3", "space_group": "Cmmm", "property": "magnetic ordering temperature, exchange couplings and magnons", "method": {"name": "r²SCAN linear response, with a classical Monte Carlo", "program": "The DFT code and UppASD 6.0.2", "known_error": "Our tests had too few crystals with such spins to give its error."}, "notes": ["These values belong to the calculated collinear order, which may well not be the real one, and another order would have others.", "The spins are turned slightly, with all the electrons free to relax, and the energy is mapped on E = −Σ J e·e over pairs of unit vectors, so a positive J favours parallel spins.", "The response is on a k-mesh of 96 points, with 132 empty bands and a smearing of 0.05 eV.", "The Curie–Weiss temperature is much rougher than an ordering temperature, and can have the wrong sign where couplings compete.", "With the same couplings, quantum spins S would have mean-field and Curie–Weiss temperatures (S + 1)/S times as large as these classical ones.", "The remaining notes are on the crystal's structure and ground state.", "A partly filled 5f shell has several states in r²SCAN, and a calculation can end in one that is up to 0.1 eV per atom above the lowest, with another gap and another ranking of the magnetic orders.", "The ground state's moments on neptunium are the spins alone, without the orbital moments that spin–orbit coupling brings. The real moments on neptunium, and their order, may be quite different, or they may vanish.", "r²SCAN puts the filled 5f levels of neptunium too high and the empty ones too low, so the real gap may be much wider than r²SCAN's.", "r²SCAN can choose the wrong magnetic order, or give one to a crystal that really has none."], "caution": "Some of these results are doubtful; see the notes after them.", "values": {"neel_temperature_K": null}, "structure": {"cell": {"a": 5.666, "b": 12.508, "c": 4.189}, "sites": [["Li", "4i", 0, 0.1388, 0], ["Np", "2c", 0.5, 0, 0.5], ["Se", "2d", 0, 0, 0.5], ["Se", "4i", 0, 0.3502, 0]], "relaxed_in": "r²SCAN", "starting_structure": "a calculated one, made by putting other elements into a structure from the Materials Project or the Crystallography Open Database and relaxing it with the learned potential PET-OMat"}, "ground_state": {"method": "r²SCAN", "program": "dft", "energy_above_hull_meV_per_atom": 14, "magnetic_order": "antiferromagnetic"}, "notes_on_the_results": {"notes": ["Because of the f moments of Np, none of the figures below is given as a value.", "In this calculation it is an insulator. Its spins are Np 3.02 μB, with what they induce around them. Spin–orbit coupling is left out, and the functional describes the f moments of Np badly, so what follows may be far from the truth.", "The chief couplings in meV, each with the first atom's number of such neighbours and how their spins lie: Np–Np +1.81 (2 at 4.19 Å, parallel), −2.75 (2 at 5.67 Å, opposed), −0.27 (4 at 6.87 Å, half opposed), +0.04 (4 at 7.05 Å, opposed), +0.08 (8 at 8.04 Å, half opposed), −0.87 (2 at 8.38 Å, parallel). They are chosen by strength, number and nearness, and the strongest left out is Np–Np −0.20 (2 at 11.33 Å, parallel).", "All of one atom's couplings add up to: Np +7.29 meV. In such a sum each counts as positive where it favours this order. The model fades them out between 7 and 14 Å, and each sum is of the faded ones, though the chief couplings are given whole. In the model, parallel spins lie 5.5 meV per spin above this order, with the structure held.", "Cooled in UppASD, the model ends in a spiral or canted state, 0.34 meV per spin below this order. That gain is 8.6% of the cooled state's energy. In that state the Np–Np pairs at 4.19 Å that are parallel in this order have a mean cosine of +0.55, and the Np–Np pairs at 8.38 Å that are parallel in this order have a mean cosine of −0.40.", "In a classical Monte Carlo (UppASD) the cooled state orders at 10 K, against 31 K in mean field. That state isn't the collinear order that was calculated. Couplings from small turns may not hold so far from the calculated order, so they suggest only that turning some spins would lower it. In one direction its order has next to no stiffness, since its layers or chains are hardly coupled or since couplings cancel, and a lone layer or chain of such spins never quite orders. So the Monte Carlo's figure is only an estimate: the temperature at which the order spreads across the finite sample that was simulated, or across one of its layers. Whether and where the real crystal orders would depend on its anisotropy and on quantum fluctuations, which are left out. The Curie–Weiss temperature is −15 K for these classical spins.", "In our tests this response put near neighbours' couplings up to about 4 meV too far in favour of the order that it started from. With couplings as weak as these, that can decide whether the order is stable, and raise its temperature and its magnons' energies and speeds.", "The remaining notes are on the crystal's structure and ground state.", "The crystal lies 14 meV per atom above another structure of this formula, one from Alexandria in space group Fddd."]}, "run_times": {"this_property": ["r²SCAN single point (12 atoms, 48 k-points, spin-polarised, light settings): 3.4 min on 4 vCPUs (Intel Xeon).", "r²SCAN single point with exchange couplings (12 atoms, 96 k-points, spin-polarised): 6.4 min on 32 vCPUs (Intel Xeon).", "UppASD, classical Heisenberg Monte Carlo temperature scan with the model's ground state (2 spins and 76 couplings per cell, supercells of some thousands of spins): 1.8 min on 16 vCPUs (AMD EPYC).", "Together these used 4.1 vCPU-hours."]}}